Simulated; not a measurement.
{"formula": "MnGa2TeS3", "space_group": "P1", "property": "dielectric response", "method": {"name": "r²SCAN finite displacements for the vibrations and the Born charges, by forces and Berry phases, and HSE06 perturbation theory for the electronic permittivity, at 0 K, in its magnetic order", "program": "dft", "known_error": "In our tests of this method on magnetic insulators in which HSE06 gave a value, most of them with a U, the electronic permittivity was typically 5% from the measured one (12 crystals, whose mean errors reached 10%), and the static one typically 7% (15, many measured at room temperature, whose mean errors reached 21%)."}, "notes": ["Perturbation theory here doesn't take r²SCAN with spin, so the electronic permittivity is HSE06's, on the same structure.", "The indices and the reflectance, at normal incidence, hold well below the gap and above the vibrations, and the polarisability is by Clausius and Mossotti's relation. A single permittivity is a mean over directions, and the single index and the reflectance follow from the mean electronic permittivity. The principal indices are listed lowest first, and the birefringence is their spread.", "Tensors have x along a and y in the plane of a and b, and a Born tensor is that of the atom at its site's listed position, with a row for each direction of the field. An element's sites are numbered in the structure's order.", "The listed frequencies are harmonic, at Γ and transverse, with each degenerate set given once. Stability away from Γ wasn't calculated.", "The static permittivity is for a cell that keeps its shape, so it leaves out any part from a piezoelectric strain.", "The values leave out spin–orbit coupling.", "The remaining notes are on the crystal's structure and ground state.", "r²SCAN can choose the wrong magnetic order, or give one to a crystal that really has none."], "caution": "The crystal's structure or ground state is in some doubt; see the notes after the results.", "values": {"static_permittivity": 8.89, "electronic_permittivity": 5.8, "ionic_permittivity": 3.09, "refractive_index": 2.41, "principal_refractive_indices": [2.385, 2.393, 2.448], "birefringence": 0.063, "reflectance_below_the_gap": 0.171, "electronic_polarisability_Å3_per_formula_unit": 25.0, "static_permittivity_tensor": [[8.69, -0.29, 0.2], [-0.29, 8.67, 0.47], [0.2, 0.47, 9.32]], "electronic_permittivity_tensor": [[5.72, -0.05, -0.04], [-0.05, 5.8, 0.13], [-0.04, 0.13, 5.88]], "born_charges_e": [{"site": "Mn", "mean": 1.98, "tensor": [[1.99, -0.28, 0.03], [0.28, 2.28, -0.03], [0.1, -0.08, 1.67]]}, {"site": "Ga1", "mean": 2.66, "tensor": [[2.38, -0.27, 0.02], [0.27, 2.48, -0.01], [0.02, 0.15, 3.11]]}, {"site": "Ga2", "mean": 2.69, "tensor": [[2.78, 0.43, -0.04], [-0.55, 2.75, 0.07], [-0.07, 0.18, 2.55]]}, {"site": "Te", "mean": -1.17, "tensor": [[-0.98, 0.42, -0.51], [0.38, -1.36, -0.27], [-0.39, -0.3, -1.18]]}, {"site": "S1", "mean": -2.07, "tensor": [[-1.95, 0.43, 0.47], [0.39, -2.25, 0.66], [0.25, 0.42, -2.0]]}, {"site": "S2", "mean": -2.03, "tensor": [[-2.02, -0.35, 0.48], [-0.36, -2.04, -0.53], [0.63, -0.45, -2.04]]}, {"site": "S3", "mean": -2.06, "tensor": [[-2.21, -0.39, -0.45], [-0.41, -1.87, 0.1], [-0.53, 0.08, -2.1]]}], "infrared_active_frequencies_cm-1": [78, 96, 103, 111, 128, 144, 173, 185, 205, 227, 253, 257, 299, 313, 322, 333, 336, 342], "permittivity_that_each_adds": [0.04, 0.07, 0.02, 0.1, 0.08, 0.35, 0.18, 0.2, 0.16, 0.01, 0.1, 0.22, 0.27, 0.59, 0.34, 0.15, 0.2, 0.02], "other_optical_frequencies_cm-1": [], "highest_polar_longitudinal_frequency_cm-1": 374}, "structure": {"cell": {"a": 5.557, "b": 5.757, "c": 6.502, "alpha": 113.34, "beta": 113.66, "gamma": 91.7}, "sites": [["Mn", "1a", 0, 0, 0], ["Ga", "1a", 0.2016, 0.734, 0.4651], ["Ga", "1a", 0.4599, 0.5117, 0.9772], ["Te", "1a", 0.5934, 0.1371, 0.6883], ["S", "1a", 0.1025, 0.6267, 0.7305], ["S", "1a", 0.3428, 0.4016, 0.2333], ["S", "1a", 0.8368, 0.8504, 0.23]], "relaxed_in": "r²SCAN", "starting_structure": "a calculated one from the Open Quantum Materials Database"}, "ground_state": {"method": "r²SCAN", "program": "dft", "energy_above_hull_meV_per_atom": 34, "magnetic_order": "antiferromagnetic"}, "notes_on_the_results": {"notes": ["Of the 3.09 that the ions add to the mean permittivity, 0.59 comes from the vibration at 313 cm⁻¹ (kinetic energy 68% S and 27% Ga), 0.35 from that at 144 cm⁻¹ (44% Ga and 42% S) and 0.34 from that at 322 cm⁻¹ (83% S and 14% Ga). The lowest vibration that adds 0.1 or more is at 111 cm⁻¹ (57% Ga, 20% Te and 17% S), and adds 0.10. The polar vibrations' mean frequency, weighted by what each adds and taken over inverse squares, is 202 cm⁻¹. That leaves out those under 96 cm⁻¹, which together add only 0.04.", "The lowest optical vibration's kinetic energy is 39% Te, 24% Mn, 20% Ga and 18% S, and the highest one's 87% S and 11% Ga.", "For comparison, the crystal was relaxed again and calculated wholly in PBEsol, with a U of 3.9 eV on Mn. Its volume there is 1.7% smaller. Its gap on the k-mesh is then 2.00 eV. That gives a mean electronic permittivity of 6.93 and a static one of 10.0, with the lowest vibration at 74 cm⁻¹. That relaxation, and any run in PBEsol with phonons or Berry phases, count in this record's times, but not in its values.", "The remaining notes are on the crystal's structure and ground state.", "Without a U, the gap in r²SCAN of a compound with moments on an open d shell can be several times too narrow."]}, "run_times": {"this_property": ["r²SCAN finite-difference Γ-point phonons with their ground state (14 atoms, 60 k-points, spin-polarised): 13 min on 16 vCPUs (Intel Xeon).", "r²SCAN single point with Berry-phase polarisation, 43 runs (14 atoms, 75 k-points, spin-polarised): 13 to 52 s each on 16 vCPUs, summing to 19 min.", "HSE06 single point (14 atoms, 18 k-points, spin-polarised): 21 s on 16 vCPUs (AMD EPYC).", "HSE06 DFPT permittivity and Born charges with their ground state (14 atoms, 18 k-points, further k-points of its own for the field's response, spin-polarised): 12 min on 32 vCPUs (Intel Xeon).", "PBEsol+U single point (14 atoms, 32 k-points, spin-polarised): 22 s on 4 vCPUs (Intel Xeon).", "PBEsol+U single point (14 atoms, 140 k-points, spin-polarised): 31 s on 16 vCPUs (Intel Xeon).", "PBEsol+U relaxation (14 atoms, 32 k-points, spin-polarised, 6 steps): 19 s on 16 vCPUs (Intel Xeon).", "PBEsol+U single point with band energies, 2 runs (14 atoms, 140 k-points, spin-polarised): 16 s (bands at 29 k-points) and 88 s (bands at 114 k-points) on 16 vCPUs.", "PBEsol+U DFPT Γ-point phonons, permittivity and Born charges with their ground state (14 atoms, 60 k-points, further k-points of its own for the field's response, spin-polarised): 1.8 min on 16 vCPUs (AMD EPYC).", "Together these used 16 vCPU-hours."]}}